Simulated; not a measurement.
{"formula": "SrFeIrP2", "space_group": "I-4m2", "property": "Bader charges", "method": {"name": "r²SCAN, with Bader's analysis of the density", "program": "our DFT code", "known_error": "In our tests on over 100 crystals, our DFT code's and VASP's mean charges of an element differed by 0.01 e in the median, and by about 0.3 e at most, in perchlorates, where our DFT code's match a calculation with all the electrons."}, "notes": ["A Bader charge is not an oxidation state: in a salt it's usually smaller, and in an alloy it also counts how the atoms share the space.", "Our own script averages the atoms' charges, and gives any maximum of the density on a bond between two like atoms of a non-metal or metalloid to those atoms.", "Electrons between the atoms, as in an electride, count as an atom's unless the density has a maximum there.", "The values leave out spin–orbit coupling.", "The remaining notes are on the crystal's structure and ground state.", "r²SCAN puts the magnetic metals Cr, Fe and Co too low in energy beside many of their compounds, so one that has been made can seem unstable, most of all where that element is among its competing phases.", "r²SCAN can give a metal moments that are too large, or that the real one lacks, and can choose the wrong order."], "caution": "The crystal's structure or ground state is in some doubt; see the notes after the results.", "structure": {"cell": {"a": 3.95, "c": 11.642}, "sites": [["Sr", "2a", 0, 0, 0], ["Fe", "2c", 0, 0.5, 0.25], ["Ir", "2d", 0, 0.5, 0.75], ["P", "4e", 0, 0, 0.3527]], "relaxed_in": "r²SCAN", "starting_structure": "a calculated one from the Alexandria database"}, "values": {"mean_charges_e": {"Sr": 1.44, "Fe": 0.53, "Ir": -0.64, "P": -0.67}, "mean_basin_volumes_Å3": {"Sr": 18.5, "Fe": 11.5, "Ir": 20.1, "P": 20.3}}, "ground_state": {"method": "r²SCAN", "program": "our DFT code", "energy_above_hull_meV_per_atom": 74, "magnetic_order": "antiferromagnetic"}, "notes_on_the_results": {"notes": ["The remaining notes are on the crystal's structure and ground state.", "In its magnetic order, a distortion strains the crystal by up to 0.5%, which is averaged out in the structure that is given."]}, "run_times": {"this_property": ["Our DFT code, r²SCAN single point with Bader charges (10 atoms, 504 k-points, spin-polarised): 1.7 min on 16 vCPUs (AMD EPYC)."]}}